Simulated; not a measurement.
{"series": "The ions of ZrCl₃₋ₙ(NEt2)ₙ, in the gas", "what_changes": "the number of Cl ligands that NEt2 replaces, n", "about": "These values are gathered from the members' own records, and the series may have further members that aren't given here. A pair of members is compared in the methods that have both. The methods disagree on it if two put it in opposite orders, each by more than any stated margin, and it's otherwise too close to tell if one is within that margin. Signs are counted likewise. A percentage is null where the mean size is within the margin. Agreement between methods doesn't show that they're right.", "quantities": [{"quantity": "the vertical ionisation energy, in eV", "methods_and_checks": ["Single points in PySCF, in a triple-zeta basis with diffuse functions (quadruple zeta for CCSD(T)), on ωB97X-D3(BJ) structures, with a shared spin–orbit shift and, unless the value is vertical, zero-point energy. A member may never have been made. The check that follows covers only the members that are marked as within it. On 24 measured vertical ionisation energies of transition metals' compounds (d⁰ and d¹⁰ halides and oxides, metallocenes and two carbonyls), ωB97M-V is off by a mean of 0.22 eV (2.3%), which passes the limit of 5% that was set beforehand, as do its trends."], "members": [{"member": "ZrCl3", "note": "It's within the check.", "ωB97M-V": 8.09, "PBE0-D3(BJ)": 8.06, "r²SCAN-D4": 8.0, "B2GP-PLYP-D3(BJ)": 8.03, "CCSD(T)": 8.08}, {"member": "ZrCl2(NEt2)", "ωB97M-V": 6.84, "PBE0-D3(BJ)": 6.8, "r²SCAN-D4": 6.77, "B2GP-PLYP-D3(BJ)": 6.74}], "agreement": {"margin": 0.05, "all methods": {"on_each_member's_sign": {"agree": 2, "disagree": 0}, "on_each_pair's_order": {"agree": 1, "disagree": 0}}, "PBE0-D3(BJ) against ωB97M-V": {"on_each_member's_sign": {"agree": 2, "disagree": 0}, "on_each_pair's_order": {"agree": 1, "disagree": 0}, "mean_difference": -0.035, "mean_absolute_difference_as_percent_of_the_mean_size": 0.5, "mean_absolute_difference_in_changes_between_members_as_percent_of_their_mean_size": 0.8}, "r²SCAN-D4 against ωB97M-V": {"on_each_member's_sign": {"agree": 2, "disagree": 0}, "on_each_pair's_order": {"agree": 1, "disagree": 0}, "mean_difference": -0.08, "mean_absolute_difference_as_percent_of_the_mean_size": 1.1, "mean_absolute_difference_in_changes_between_members_as_percent_of_their_mean_size": 1.6}, "B2GP-PLYP-D3(BJ) against ωB97M-V": {"on_each_member's_sign": {"agree": 2, "disagree": 0}, "on_each_pair's_order": {"agree": 1, "disagree": 0}, "mean_difference": -0.08, "mean_absolute_difference_as_percent_of_the_mean_size": 1.1, "mean_absolute_difference_in_changes_between_members_as_percent_of_their_mean_size": 3.2}}}, {"quantity": "the adiabatic ionisation energy, in eV", "methods_and_checks": ["Single points in PySCF, in a triple-zeta basis with diffuse functions (quadruple zeta for CCSD(T)), on ωB97X-D3(BJ) structures, with a shared spin–orbit shift and, unless the value is vertical, zero-point energy. A member may never have been made. Each ion has the lowest form that any start reached. Other isomers weren't searched for, and may lie lower. The check that follows covers only the members that are marked as within it. On 23 measured adiabatic ionisation energies of transition metals' compounds (small oxides, carbonyls, Cp compounds and three monofluorides), ωB97M-V is off by a mean of 0.22 eV (2.9%), which passes the limit of 5% that was set beforehand, as do its trends."], "members": [{"member": "ZrCl3", "ωB97M-V": 7.89, "PBE0-D3(BJ)": 7.81, "r²SCAN-D4": 7.77, "B2GP-PLYP-D3(BJ)": 7.83, "CCSD(T)": 7.88}, {"member": "ZrCl2(NEt2)", "note": "ZrCl2(NEt2)⁺ has 1 new Zr–C contact at a bonding distance (2.48 Å). So this value isn't comparable with an intact ion's.", "ωB97M-V": 6.49, "PBE0-D3(BJ)": 6.44, "r²SCAN-D4": 6.45, "B2GP-PLYP-D3(BJ)": 6.41}], "agreement": {"margin": 0.05, "all methods": {"on_each_member's_sign": {"agree": 2, "disagree": 0}, "on_each_pair's_order": {"agree": 1, "disagree": 0}}, "PBE0-D3(BJ) against ωB97M-V": {"on_each_member's_sign": {"agree": 2, "disagree": 0}, "on_each_pair's_order": {"agree": 1, "disagree": 0}, "mean_difference": -0.065, "mean_absolute_difference_as_percent_of_the_mean_size": 0.9, "mean_absolute_difference_in_changes_between_members_as_percent_of_their_mean_size": 2.1}, "r²SCAN-D4 against ωB97M-V": {"on_each_member's_sign": {"agree": 2, "disagree": 0}, "on_each_pair's_order": {"agree": 1, "disagree": 0}, "mean_difference": -0.08, "mean_absolute_difference_as_percent_of_the_mean_size": 1.1, "mean_absolute_difference_in_changes_between_members_as_percent_of_their_mean_size": 5.7}, "B2GP-PLYP-D3(BJ) against ωB97M-V": {"on_each_member's_sign": {"agree": 2, "disagree": 0}, "on_each_pair's_order": {"agree": 1, "disagree": 0}, "mean_difference": -0.07, "mean_absolute_difference_as_percent_of_the_mean_size": 1.0, "mean_absolute_difference_in_changes_between_members_as_percent_of_their_mean_size": 1.4}}}, {"quantity": "the adiabatic electron affinity, in eV", "methods_and_checks": ["Single points in PySCF, in a triple-zeta basis with diffuse functions (quadruple zeta for CCSD(T)), on ωB97X-D3(BJ) structures, with a shared spin–orbit shift and, unless the value is vertical, zero-point energy. A member may never have been made. Each ion has the lowest form that any start reached. Other isomers weren't searched for, and may lie lower. The check that follows covers only the members that are marked as within it. On 36 measured adiabatic electron affinities of transition metals' compounds (mostly oxides and carbonyls, with only two halides), ωB97M-V is off by a mean of 0.20 eV (9.8%), which passes the limit of 12% that was set beforehand, as do its trends."], "members": [{"member": "ZrCl3", "note": "The methods disagree on the spin of ZrCl3⁻: the triplet is lower in PBE0-D3(BJ), by up to 0.02 eV. The relaxed ZrCl3⁻ is taken as the singlet in every method. In the reference determinant of B2GP-PLYP-D3(BJ), ZrCl3⁻ is a mixture of spins (⟨S²⟩ is 0.62, against 0.00 for a pure singlet), which makes B2GP-PLYP-D3(BJ) less sure.", "ωB97M-V": 1.42, "PBE0-D3(BJ)": 1.29, "r²SCAN-D4": 1.28, "B2GP-PLYP-D3(BJ)": 1.3, "CCSD(T)": 1.45}, {"member": "ZrCl2(NEt2)", "ωB97M-V": 0.83, "PBE0-D3(BJ)": 0.65, "r²SCAN-D4": 0.61, "B2GP-PLYP-D3(BJ)": 0.78}], "agreement": {"margin": 0.05, "all methods": {"on_each_member's_sign": {"agree": 2, "disagree": 0}, "on_each_pair's_order": {"agree": 1, "disagree": 0}}, "PBE0-D3(BJ) against ωB97M-V": {"on_each_member's_sign": {"agree": 2, "disagree": 0}, "on_each_pair's_order": {"agree": 1, "disagree": 0}, "mean_difference": -0.155, "mean_absolute_difference_as_percent_of_the_mean_size": 13.8, "mean_absolute_difference_in_changes_between_members_as_percent_of_their_mean_size": 8.5}, "r²SCAN-D4 against ωB97M-V": {"on_each_member's_sign": {"agree": 2, "disagree": 0}, "on_each_pair's_order": {"agree": 1, "disagree": 0}, "mean_difference": -0.18, "mean_absolute_difference_as_percent_of_the_mean_size": 16.0, "mean_absolute_difference_in_changes_between_members_as_percent_of_their_mean_size": 13.6}, "B2GP-PLYP-D3(BJ) against ωB97M-V": {"on_each_member's_sign": {"agree": 2, "disagree": 0}, "on_each_pair's_order": {"agree": 1, "disagree": 0}, "mean_difference": -0.085, "mean_absolute_difference_as_percent_of_the_mean_size": 7.6, "mean_absolute_difference_in_changes_between_members_as_percent_of_their_mean_size": 11.9}}}, {"quantity": "the peak of the total cross section for ionisation by electrons, in Å²", "methods_and_checks": ["The binary-encounter-Bethe (BEB) model, on PySCF's Hartree–Fock orbitals with its threshold moved to DFT's ionisation energy, or on G₀W₀'s levels from ωB97X-D3(BJ). Both have core potentials beyond Ne. On 1 measured peak cross section of a transition metal's compound, BEB on Hartree–Fock's levels is off by 0.30 Å² (2.0%), but that is too few to judge."], "members": [{"member": "ZrCl3", "BEB on Hartree–Fock's levels": 13.1, "BEB on G₀W₀'s levels": 14.7}, {"member": "ZrCl2(NEt2)", "BEB on Hartree–Fock's levels": 22.8, "BEB on G₀W₀'s levels": 25.9}], "agreement": {"BEB on G₀W₀'s levels against BEB on Hartree–Fock's levels": {"on_each_member's_sign": {"agree": 2, "disagree": 0}, "on_each_pair's_order": {"agree": 1, "disagree": 0}, "mean_difference": 2.35, "mean_absolute_difference_as_percent_of_the_mean_size": 13.1, "mean_absolute_difference_in_changes_between_members_as_percent_of_their_mean_size": 15.5}}}, {"quantity": "the mean static electronic polarisability, in Å³", "methods_and_checks": ["ωB97M-V without its VV10 term, in PySCF, with all electrons in x2c-TZVPPall and diffuse functions. The polarisability is the electronic part alone, from the dipole in small static fields. The check that follows covers only the members that are marked as within it. On 16 measured polarisabilities (of hydrides, halides, three metallocenes and OsO4), ωB97M-V is off by a mean of 0.31 Å³ (3.6%), which passes the limit of 6% that was set beforehand, as do its trends."], "members": [{"member": "ZrCl3", "ωB97M-V": 12.7}, {"member": "ZrCl2(NEt2)", "ωB97M-V": 19.9}]}]}